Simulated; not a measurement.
{"formula": "InAl2Sb3", "space_group": "Cc", "property": "effective masses", "method": {"name": "r²SCAN+rVV10 without spin–orbit coupling or phonons, as the bare bands' conductivity masses, averaged over each edge's carriers at 300 K", "program": "The DFT code and BoltzTraP2 26.3.1", "known_error": "In our tests against HSE06 with spin–orbit coupling, r²SCAN's mean masses were 8% off for the electrons of 12 semiconductors and 13% off for the holes of nine, which were mostly too light."}, "notes": ["A carrier's mass is the harmonic mean over directions.", "The distance to the next band is the least at one k-point, among the states within 0.1 eV of the edge.", "Spin–orbit coupling on its heavy atoms can change the masses markedly.", "The remaining notes are on the crystal's structure and ground state.", "The gap in r²SCAN+rVV10 is typically 20 to 30% too narrow, by our tests.", "With spin–orbit coupling a gap in r²SCAN+rVV10 is usually too narrow, so it needn't be nearer the real one than the gap without."], "values": {"electron_mass_mₑ": 0.22, "electron_masses_by_direction_mₑ": {"at 9° from the normal to the bc plane": 0.18, "along b": 0.21, "at 9° from c": 0.28}, "electron_density_of_states_mass_mₑ": 0.74, "effective_density_of_conduction_states_at_300_K_per_cm3": 1.6e+19, "conduction_bottom_at": "Γ", "distance_to_the_next_conduction_band_eV": 0.01, "hole_mass_mₑ": 0.39, "hole_masses_by_direction_mₑ": {"at 17° from the normal to the bc plane": 0.36, "at 17° from c": 0.38, "along b": 0.42}, "hole_density_of_states_mass_mₑ": 1.2, "effective_density_of_valence_states_at_300_K_per_cm3": 3.1e+19, "valence_top_at": "Γ", "distance_to_the_next_valence_band_eV": 0.0}, "structure": {"cell": {"a": 7.675, "b": 13.308, "c": 7.675, "beta": 109.31}, "sites": [["In", "4a", 0, 0.0856, 0], ["Al", "4a", 0.0003, 0.253, 0.5006], ["Al", "4a", 0.0006, 0.4171, 1.0001], ["Sb", "4a", 0.1111, 0.4177, 0.3686], ["Sb", "4a", 0.1311, 0.2583, 0.8701], ["Sb", "4a", 0.1344, 0.0909, 0.3869]], "relaxed_in": "r²SCAN+rVV10", "starting_structure": "a calculated one from the Alexandria database"}, "ground_state": {"method": "r²SCAN+rVV10", "program": "dft", "energy_above_hull_meV_per_atom": 1, "magnetic_order": "none"}, "run_times": {"this_property": ["r²SCAN+rVV10 single point with band energies, 6 runs (12 atoms, 3×3×3 k-mesh): from 11 s (bands at 52 k-points) to 29 s (bands at 320 k-points) on 16 vCPUs (AMD EPYC), summing to 2.3 min.", "BoltzTraP2, band interpolation and Boltzmann transport (12 atoms, 6 bands, 758 irreducible k-points): 27 s on 4 vCPUs (AMD EPYC).", "Together these used 39 vCPU-minutes."]}}